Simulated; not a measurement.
{"formula": "Mn3PdN", "space_group": "Pm-3m", "property": "surface energy and work function", "of": {"face": "(1 1 1)", "terminations": ["Mn3Pd, with N at 1.15 Å beneath it as cut", "N, with Mn3Pd at 1.15 Å beneath it as cut"]}, "method": {"name": "r²SCAN on a slab", "program": "dft", "known_error": "In our r²SCAN tests on four faces of Fe and Ni, work functions were 0.25 to 1.0 eV too low, and Fe's mean surface energy matched measurement; other magnets' are untested."}, "notes": ["The slab was started in the crystal's magnetic order, and no other was tried at the face.", "The surface stress is rough: in our test on one face of a metal, it went from 0.8 to 1.9 N/m with the mesh and the thickness.", "The moments are sizes, for each element's outermost atoms, however deep those lie. Each is within a sphere whose radius is about 0.4 of its atom's shortest bond, so a change in that bond at the face changes the value by that alone.", "The slab's two sides differ, so its energy and stress are their means, and any pair of numbers is in the order of the terminations.", "The slab is bare and stoichiometric. A learned potential (PET-OMat) chose its cut and starting positions, from which r²SCAN relaxed it, with its middle held. A reconstruction may have been missed, and no other thickness was tried.", "The remaining notes are on the crystal's structure and ground state.", "r²SCAN can give a metal moments that are too large, or that the real one lacks, and can choose the wrong order.", "r²SCAN's large moments on Mn made several metals' volumes over 5% too large in our tests."], "caution": "The crystal's structure or ground state is in some doubt; see the notes after the results.", "structure": {"cell": {"a": 3.98}, "sites": [["Mn", "3c", 0, 0.5, 0.5], ["Pd", "1a", 0, 0, 0], ["N", "1b", 0.5, 0.5, 0.5]], "relaxed_in": "r²SCAN", "starting_structure": "a measured one from the Crystallography Open Database", "slab": {"atoms": 50, "thickness_A": 11.5, "surface_cell": {"a": 5.66, "b": 9.69, "gamma": 90.0}}}, "values": {"mean_surface_energy_J_per_m2": 1.72, "work_function_eV": [4.46, 5.07], "mean_tensile_surface_stress_averaged_over_directions_N_per_m": 0.6, "outer_atoms_move_out_from_slab_middle_A": [{"Mn": -0.01, "Pd": -0.1}, {"N": -0.25}], "moment_within_spheres_of_topmost_atoms_μB": [{"Mn": 3.64}, {"Mn": 3.05}], "their_moment_within_spheres_in_the_crystal_μB": [{"Mn": 3.26}, {"Mn": 3.26}]}, "ground_state": {"method": "r²SCAN", "program": "dft", "energy_above_hull_meV_per_atom": 0, "magnetic_order": "antiferromagnetic"}, "notes_on_the_results": {"notes": ["The cut breaks 21.9 Mn–Mn (2.77 to 2.84 Å), 21.9 Mn–Pd (2.77 to 2.84 Å) and 10.9 Mn–N (1.97 to 2.00 Å) bonds per nm², for the two new faces together.", "Another cut of this face gives 1.71 J/m².", "The remaining notes are on the crystal's structure and ground state.", "In its magnetic order, a distortion strains the crystal by up to 1.2% and shifts atoms by up to 0.05 Å, which is averaged out in the structure that is given."]}, "run_times": {"this_property": ["The learned potential PET-OMat, first guess at the structure, which DFT may not use (10 atoms): 10 s on 4 vCPUs (AMD EPYC).", "The learned potential PET-OMat, screening and relaxations of candidate slabs, 3 runs (at most 96 atoms): from 33 s (1 face) to 2.2 min (7 faces) on 16 vCPUs (AMD EPYC), summing to 3.5 min.", "r²SCAN relaxation in a fixed cell, 5 runs (spin-polarised, cell with vacuum, 5 steps): from 36 s (20 atoms, 81 k-points) to 3.7 min (50 atoms, 28 k-points) on 16 vCPUs (AMD EPYC), summing to 13 min.", "r²SCAN single point, 8 runs (spin-polarised): from 22 s (10 atoms, 1,764 k-points) to 4.6 min (50 atoms, 60 k-points, cell with vacuum) on 16 vCPUs (AMD EPYC), summing to 17 min.", "Together these used 8.9 vCPU-hours.", "These runs were for 5 cuts of its faces together."]}}